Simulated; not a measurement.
{"formula": "SrRh4In2Ge4", "space_group": "I-42m", "property": "optical response and colour of a metal", "method": {"name": "r²SCAN", "program": "dft", "known_error": "In our tests on 21 metals, its reflectance near 633 nm missed the measured one by 4 percentage points in the median, but by 19 to 28 in copper, TiN and AuAl₂, and in an earlier test by 38 in VN."}, "notes": ["The spectrum is that of independent particles, without local fields or spin–orbit coupling. The free electrons' damping isn't calculated, but taken as 0.1 eV. The transitions between bands are smeared by 0.1 eV, and their lifetimes, which would smooth peaks and dips, are left out.", "A reflectance is a flat surface's at normal incidence, and the colour is that of its mirror reflection in daylight. They and ε are means over polarisations. The film is free-standing and has that mean ε, and the sunlight is AM1.5G. The sphere is far smaller than the wavelength, and a value for a range is a mean over photon energy."], "caution": "Some of these results are doubtful; see the notes after them.", "values": {"unscreened_plasma_energy_of_free_electrons_eV": null, "polarisation_of_plasmon_and_onset": "none, as they are those of the mean ε", "lowest_plasmon_eV": null, "interband_onset_eV": null, "reflectance_percent": {"450 nm": 52, "550 nm": 53, "633 nm": 53, "650 nm": 54}, "permittivity_at_633_nm": {"ε1": 15, "ε2": 26}, "interband_ε2": {"0.5 eV": 10, "0.75 eV": 10, "1 eV": 15, "1.25 eV": 17, "1.5 eV": 16, "2 eV": 26, "3 eV": 20, "5 eV": 9.1}, "colour_CIELAB": {"L*": 78, "a*": 0, "b*": 0, "C*": 1}, "sunlight_absorbed_by_an_opaque_piece_percent": 50, "daylight_through_a_10_nm_film_percent": 17, "width_of_hyperbolic_range_eV": 0.0, "absorption_of_a_small_sphere_in_water_um2_per_um3": {"400 to 700 nm": 9.7, "700 to 1350 nm": 2.5}, "mean_interband_ε2_from_800_to_2500_nm": 14}, "structure": {"cell": {"a": 6.929, "c": 8.712}, "sites": [["Sr", "2a", 0, 0, 0], ["Rh", "8i", 0.1569, 0.1569, 0.3974], ["In", "4c", 0, 0.5, 0], ["Ge", "8i", 0.1834, 0.1834, 0.6923]], "relaxed_in": "r²SCAN", "starting_structure": "a calculated one, made by putting other elements into a structure from the Materials Project or the Crystallography Open Database and relaxing it with the learned potential PET-OMat"}, "ground_state": {"method": "r²SCAN", "program": "dft", "energy_above_hull_meV_per_atom": 3, "magnetic_order": "none"}, "notes_on_the_results": {"notes": ["In this method it is a semimetal, whose few free carriers depend on how the Fermi level is smeared. Their plasma energy comes out about 1.1 eV (1.1 across c and 1.2 along c), which is too rough to count as a value, and the plasmon gets none either.", "Up to 8 eV, the mean ε₂ of the transitions between bands has a local peak of 26 at 2.0 eV. It is already over 1 at 0.3 eV, the lowest energy that is looked at, so no onset is given.", "At 633 nm, depending on the polarisation, it reflects 56% across c and 49% along c, a contrast of 7 points.", "The absorption of a small sphere of it in water has no strong, clear peak between 0.5 and 5 eV, but rises to 58 μm² per μm³ by 5 eV. The sphere's plasmon needs ε₁ near −3.5 and a small ε₂.", "From 2.97 eV to 3.33 eV, ε₁ is negative for one polarisation and positive for another. But to count as hyperbolic it has to be larger in size than ε₂ in both, and no such range is 0.05 eV wide. Within that stretch it comes nearest at 3.12 eV, where ε is −1.4 + 17i across c and 2.9 + 20i along c."]}, "run_times": {"this_property": ["r²SCAN single point with independent-particle optics (11 atoms, 7×7×7 k-mesh, 168 bands, k·p interpolation between the k-points): 2.2 min on 4 vCPUs (AMD EPYC)."]}}